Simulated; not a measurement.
{"formula": "Tl2SeBr6", "space_group": "I4/m", "property": "electric field gradients and quadrupole couplings", "method": {"name": "r²SCAN+rVV10", "program": "dft", "known_error": "In our tests on 74 crystals, 83 quadrupole couplings of various elements lay typically 10% from the measured ones, and within 25% four times in five, though small ones can be far off."}, "notes": ["The gradients are for atoms at rest. Vzz is the tensor's principal value of largest size. A coupling is the size of eQVzz/h, for the isotope's tabulated quadrupole moment Q (Stone, IAEA, INDC(NDS)-0833, 2021). A site's number counts its element's sites in the structure's order.", "Spin–orbit coupling is left out, which can move the gradients at and beside Tl. In our tests it moved some heavy elements' by next to nothing, and Bi's in Bi₂Se₃ by over half.", "We haven't compared a gradient at Tl with measurement, so the known error doesn't cover it.", "The remaining notes are on the crystal's structure and ground state.", "Without spin–orbit coupling, the gap in r²SCAN+rVV10 of a halide of Tl or Pb is typically about 10% too narrow."], "values": {"sites": {"Tl": {"Vzz_1e21_V_per_m2": -3.03, "asymmetry": 0.0}, "Se": {"Vzz_1e21_V_per_m2": 0.87, "asymmetry": 0.0}, "Br1": {"Vzz_1e21_V_per_m2": 43.6, "asymmetry": 0.0, "Vzz_axis": "along c (towards a neighbouring Se)", "isotope": "79Br", "quadrupole_coupling_size_MHz": 325, "highest_NQR_line_MHz": 163}, "Br2": {"Vzz_1e21_V_per_m2": 44.5, "asymmetry": 0.05, "Vzz_axis": "at right angles to c (towards a neighbouring Se)", "isotope": "79Br", "quadrupole_coupling_size_MHz": 332, "highest_NQR_line_MHz": 166}}}, "structure": {"cell": {"a": 7.174, "c": 10.601}, "sites": [["Tl", "4d", 0, 0.5, 0.25], ["Se", "2a", 0, 0, 0], ["Br", "4e", 0, 0, 0.2436], ["Br", "8h", 0.2165, 0.2862, 0]], "relaxed_in": "r²SCAN+rVV10", "starting_structure": "a calculated one, made by putting other elements into a structure from the Materials Project or the Crystallography Open Database and relaxing it with the learned potential PET-OMat"}, "ground_state": {"method": "r²SCAN+rVV10", "program": "dft", "energy_above_hull_meV_per_atom": 0, "magnetic_order": "none"}, "notes_on_the_results": {"notes": ["By Löwdin's projections, Br1's p orbital along the axis of Vzz holds 1.49 electrons, and the two across it 1.88 each on average; Br2's p orbital along the axis of Vzz holds 1.49 electrons, and the two across it 1.88 each on average. These counts move charge from anions to cations, so they compare only between sites with like neighbours, and to about 0.03 electron. In our tests such counts followed large changes of a gradient, but not always those of about 10%."]}, "run_times": {"this_property": ["r²SCAN+rVV10 single point with electric field gradients (9 atoms, 144 k-points): 15 s on 4 vCPUs (Intel Xeon).", "r²SCAN+rVV10 single point (9 atoms, 144 k-points): 17 s on 4 vCPUs (Intel Xeon).", "Together these used 2.1 vCPU-minutes."]}}